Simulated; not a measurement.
{"formula": "BaCa2(PO4)2", "space_group": "R-3", "property": "large polarons", "method": {"name": "r²SCAN, by Fröhlich's model and Feynman's solution of it, from the band masses, the Born charges and the vibrations at Γ", "program": "dft", "known_error": "In our tests on six simple semiconductors and halides, the electrons' coupling lay within 20% of the value that follows from measurements in five (listed by Devreese, arXiv:cond-mat/0004497) and was half of it in CuCl (whose measured phonon we took from memory), and holes, edges of d or f bands and compounds of Pb, Bi or Po weren't tested."}, "notes": ["Masses are in electron masses, at the polar phonons' energy from each band edge, and α is the Fröhlich coupling. The model leaves out short-range forces, which can trap a carrier whatever its α.", "Here k is in the reciprocal vectors of the cell that is given.", "The remaining notes are on the crystal's structure and ground state.", "The gap in r²SCAN is typically 20 to 30% too narrow, by our tests."], "caution": "Some of these results are doubtful; see the notes after them.", "structure": {"cell": {"a": 5.35, "c": 19.74}, "sites": [["Ba", "3a", 0, 0, 0], ["Ca", "6c", 0, 0, 0.2046], ["P", "6c", 0, 0, 0.4114], ["O", "6c", 0, 0, 0.3336], ["O", "18f", 0.0281, 0.4472, 0.2284]], "relaxed_in": "r²SCAN", "starting_structure": "a calculated one from the Open Quantum Materials Database"}, "values": {"electron_frohlich_coupling": 5.39, "electron_polaron_binding_meV": 313, "electron_polaron_mass_m_e": null, "hole_frohlich_coupling": null, "hole_polaron_binding_meV": null, "hole_polaron_mass_m_e": null, "mean_longitudinal_polar_phonon_meV": 54}, "ground_state": {"method": "r²SCAN", "program": "dft", "energy_above_hull_meV_per_atom": 40, "magnetic_order": "none"}, "notes_on_the_results": {"notes": ["ε∞ is 3.04 and ε₀ is 12.6, and 1/ε∞ − 1/ε₀, as a mean over directions, is 0.249. The longitudinal polar modes that screen most lie between 28 and 135 meV. One mean stands for them only roughly.", "Electrons, at a point near k = (0.25, −0.08, 1.13): the conductivity mass is 1.6, and α uses ⟨√m⟩² = 1.7. Summed over the polar modes, α is 5.39, and with a mean phonon of 54 meV the length √(ħ/2mω) is 6.5 Å. The polaron is bound by 313 meV, and its mass is 9.0. With the band's anisotropy, the coupling is taken to add to the polaron's mass as α = 5.69 would in a round band. The polaron's mass counts as no value, since at so strong a coupling it rises steeply with any error in α, and the carrier may trap itself. Another valley at Γ, 0.10 eV further from the gap, is left out.", "Holes, at the zone-boundary point k = (0, 0, 1.5): the conductivity mass is 4.1, and α uses ⟨√m⟩² = 4.2, over 2 bands. Summed over the polar modes, α is 8.41, and with a mean phonon of 54 meV the length √(ħ/2mω) is 4.1 Å. The polaron is bound by 560 meV, and its mass is 480. With the band's anisotropy, the coupling is taken to add to the polaron's mass as α = 10.09 would in a round band. The bands' mixing, which is left out, would make the polaron heavier. By direction and band, the masses run from about 1.9 to 13 or more, so one mass stands for them only roughly. The polaron's binding and mass are unsure, since so strongly coupled a carrier may well trap itself and hop, which a large polaron's model doesn't describe. None of these numbers for the holes counts as a value, since in r²SCAN another valley at a point near k = (0.33, 0.28, 0.92), or a flat stretch of the band, lies within 0.05 eV of their edge, and the model leaves that out."]}, "run_times": {"this_property": ["r²SCAN DFPT Γ-point phonons, permittivity and Born charges with their ground state (13 atoms, 81 k-points, further k-points of its own for the field's response): 22 s on 16 vCPUs (Intel Xeon).", "r²SCAN single point with band energies (13 atoms, 81 k-points, bands at 393 k-points): 22 s on 16 vCPUs (Intel Xeon).", "r²SCAN single point with band energies, 7 runs (13 atoms, 81 k-points): from 3 s (bands at 3 k-points) to 36 s (bands at 77 k-points) on 4 vCPUs, summing to 79 s.", "Together these used 17 vCPU-minutes."]}}